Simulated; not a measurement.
{"formula": "Sc2Ge2O7", "space_group": "C2/m", "property": "barrier to an ion's migration", "of": {"ion": "Sc", "charge": 3, "mechanism": "vacancy", "path": "the easiest"}, "method": {"name": "r²SCAN in a supercell, on paths from nudged elastic bands in the learned potential PET-OMat", "program": "The DFT code, with UPET 0.3.1 and ASE 3.30 for the paths"}, "notes": ["The barrier is the least energy, above the lowest form of one isolated vacancy, at which the hops that were found join into an endless path. The energy to make the vacancy, its binding to other defects, and zero-point motion are left out.", "The potential's own figures come from structures that the learned potential PET-OMat relaxed and DFT didn't. The potential was trained on PBE, and has no notion of charge.", "Within one search, any second potential only recalculates the energies, with no atom moved, and its figures aren't given here.", "The search follows a limited number of forms and hops, and can miss a lower path.", "Fixed settings of the search for hops, unless a run says otherwise: BFGS relaxes the defect's forms to 0.015 eV/Å or for 150 steps, whichever comes first. Each hop is first relaxed halfway along, in up to 5 of the roomiest ways past the atoms in between. Only hops that may bear on a barrier, and a few more, get a band, by one of those ways. Another way gets one only if its middle lies below that band's top, so a lower way can be missed. A band starts with 5 to 9 images between its ends, and has springs of 1 eV/Å² and the improved tangent. FIRE moves it to 0.3 eV/Å or for 25 steps, and then, with its top image climbing and looser limits for the others, to 0.04 eV/Å or for 80 steps. A band that passes a resting place is split there. A top image that hasn't settled is then moved on its own, by BFGS. A hop is given up if its ends relax to other places, if over 0.12 eV/Å is left on its top image, or if an atom jumps over 2.2 Å between images. In a larger cell BFGS relaxes each form and saddle to 0.01 eV/Å or for 110 steps, with a saddle kept from moving along its band. Any band still running 120 minutes into the search is stopped, and so is any relaxation at 180 minutes.", "Fixed settings of DFT's correction of a hop: it takes up to 10 quasi-Newton steps, which start from the potential's force constants and move no atom over 0.2 Å. They end once the next is predicted to change the energy by under 0.02 eV, or 0.06 after the last that is allowed, and that change is added. A saddle whose first forces reach 0.15 eV/Å (rms) is also tested by a step off it, if any step is left.", "The remaining notes are on the crystal's structure and ground state.", "The gap in r²SCAN is typically 20 to 30% too narrow, by our tests."], "caution": "Some of these results are doubtful; see the notes after them.", "values": {"barrier_eV": 1.74, "path_crosses_the_crystal": "along c", "hops_calculated_in_DFT": [{"between": "two Sc sites", "length_Å": 4.92, "direction": "along c", "saddle_above_the_lowest_form_eV": 1.74}, {"between": "two Sc sites", "length_Å": 3.44, "direction": "in the ab plane", "saddle_above_the_lowest_form_eV": 1.94}], "neighbours_of_the_moving_ion": {"at_the_limiting_saddle": "5 O at 2.06 to 2.15 Å, 2 more O at 2.61 to 2.69 Å and 4 Ge at 2.82 to 3.14 Å", "nearest_other_atom_there": "O at 3.53 Å", "nearest_O_there_had_they_not_moved": "1.99 to 2.59 Å", "nearest_O_when_it_is_on_its_lattice_site": "6 at 2.07 to 2.18 Å"}, "by_the_learned_potential_alone": {"barrier_without_size_correction_eV": 2.13, "energies_along_the_limiting_hop_without_size_correction_eV": [0.19, 0.52, 0.62, 1.09, 1.64, 2.13, 2.01, 1.7, 1.08, 0.37, 0.0], "limiting_hop_bows_by_Å": 0.4}}, "structure": {"cell": {"a": 6.569, "b": 8.696, "c": 4.921, "beta": 102.68}, "sites": [["Sc", "4g", 0, 0.3093, 0], ["Ge", "4i", 0.2369, 0, 0.4039], ["O", "2c", 0, 0, 0.5], ["O", "4i", 0.4128, 0, 0.7296], ["O", "8j", 0.2382, 0.1669, 0.2046]], "relaxed_in": "r²SCAN", "starting_structure": "a calculated one from the Open Quantum Materials Database"}, "ground_state": {"method": "r²SCAN", "program": "dft", "energy_above_hull_meV_per_atom": 11, "magnetic_order": "none"}, "notes_on_the_results": {"notes": ["The supercell has 55 atoms and repeats every 8.7 Å, with the crystal's lattice held. The vacancy is made by removing Sc³⁺, against a uniform background charge, so no polaron goes with it. A real vacancy may take a lower charge than that. PET-MAD was tried first, but didn't reach the saddle of a hop that might decide the barrier.", "In PET-OMat the perfect supercell is slightly unstable: relaxed from small random shifts, its atoms end up to 0.38 Å from their sites, and its energy falls by 1.1 meV per atom, or 0.06 eV in all. The hops are those of the distorted supercell, with one of each kind standing for the rest, though sites that should be alike differ by 0.19 eV.", "As the potential relaxes it in this supercell, without DFT, the vacancy is on a single site (1 atom of O has moved 1.0 Å).", "The potential, which knows no charge, moves other atoms by over 0.7 Å, so r²SCAN also started the charged vacancy without that move. Those atoms ended in about the same places from both starts, which needn't be where the potential has them.", "The barrier isn't corrected for the strain between the defect and its periodic copies, which is often worth 0.1 eV. The potential's correction, from a cell of 275 atoms (16.2 Å), wasn't applied, since its energies shift there against each other by up to 0.80 eV, which is more than strain would explain, so the cell's size may matter more than usual. By a sum over point charges, the charge's interaction with its copies makes the barrier too high by about 4.1 eV divided by the static permittivity, which wasn't calculated.", "On the potential's vacancy and saddle, r²SCAN found forces of 1.57 eV/Å (rms). Relaxing them in r²SCAN moved atoms by up to 0.69 Å. That took 8 steps for the vacancy and 5 steps for the saddle.", "Of 7 candidate hops, the potential has a finished band for 4. With no correction for the cell's size, it has the limiting hop's top at 2.13 eV. The lowest hops that this calculation left to the potential are one of 5.38 Å along b, with its top at 2.94 eV; one of 5.45 Å along ⟨110⟩, at 3.82 eV. Those with no finished band include one of 3.32 Å along b, whose roughly relaxed middle lies at 1.81 eV.", "No barrier is given for all three directions, since the search in the learned potential failed to reach the saddle of a hop that may decide the barrier, and a second search, in PET-OMat, gave no sound path either.", "The remaining notes are on the crystal's structure and ground state.", "The crystal lies 11 meV per atom above another structure of this formula, one from the Materials Project in space group Fd-3m."]}, "run_times": {"this_property": ["The learned potential PET-MAD, relaxations and nudged elastic bands for a vacancy's hops, then single points of the smaller cell in PET-OMat (54 atoms, at least 2 paths, minima and saddles relaxed again with 274 atoms): 16 min on 16 vCPUs (AMD EPYC).", "The learned potential PET-OMat, relaxations and nudged elastic bands for a vacancy's hops, then single points of the smaller cell in PET-MAD (54 atoms, at least 4 paths, minima and saddles relaxed again with 274 atoms): 17 min on 16 vCPUs (AMD EPYC).", "The learned potential PET-OMat, finite-difference Hessian to precondition DFT's steps, 4 runs (54 atoms): 26 to 31 s each on 4 vCPUs, summing to 1.9 min.", "r²SCAN single point, 34 runs (54 atoms, 1 k-point, charged cell): 8 to 17 s each on 4 vCPUs (AMD EPYC), summing to 7.8 min.", "Together these used 9.5 vCPU-hours."]}}